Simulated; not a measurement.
{"formula": "CsAgFe2I8", "space_group": "P-3", "property": "magnetic ordering temperature, exchange couplings and magnons", "method": {"name": "r²SCAN+U+rVV10 (U = 2.5 eV on Fe) fit to collinear orders' energies, with a classical Monte Carlo", "program": "The DFT code and UppASD 6.0.2", "known_error": "On oxides and fluorides with a U it was mostly too low, and came within a quarter of the measured ordering temperature for 7 of 9 in our first test but only 1 of 11 in a second, where it gave 0.1 to 2 times the measured one, and it was far too high for a ferromagnetic iodide."}, "notes": ["The couplings are from the energies of collinear orders, with the relaxed crystal held. 10 runs were made, in cells of up to 24 atoms. The k-meshes have 12 to 24 points. The order's distortion, which is averaged out of the structure, is left out of these runs too. It lowers the calculated order, so the model can understate that order's stability and its ordering temperature.", "The Curie–Weiss temperature is much rougher than an ordering temperature, and can have the wrong sign where couplings compete.", "With the same couplings, quantum spins S would have mean-field and Curie–Weiss temperatures (S + 1)/S times as large as these classical ones.", "With a U the couplings and magnons may still be too strong. Classical spins order too low, which can hide that in the temperature.", "The values leave out spin–orbit coupling.", "The remaining notes are on the crystal's structure and ground state.", "In our tests on five chlorides and bromides, the gap in r²SCAN with a U was up to 1.5 eV too narrow.", "With spin–orbit coupling a gap in r²SCAN+U+rVV10 is usually too narrow, so it needn't be nearer the real one than the gap without.", "r²SCAN+U+rVV10 can choose the wrong magnetic order, or give one to a crystal that really has none."], "caution": "Some of these results are doubtful; see the notes after them.", "structure": {"cell": {"a": 7.237, "c": 10.283}, "sites": [["Cs", "1a", 0, 0, 0], ["Ag", "1b", 0, 0, 0.5], ["Fe", "2d", "1/3", "2/3", 0.2524], ["I", "2d", "1/3", "2/3", 0.004], ["I", "6g", -0.0064, 0.3308, 0.3277]], "relaxed_in": "r²SCAN+U+rVV10 (U = 2.5 eV on Fe)", "starting_structure": "a calculated one from the Alexandria database"}, "values": {"neel_temperature_K": null}, "ground_state": {"method": "r²SCAN+U+rVV10", "program": "dft", "energy_above_hull_meV_per_atom": 38, "magnetic_order": "antiferromagnetic"}, "notes_on_the_results": {"notes": ["The fit is too poor for any of the figures below to be given as a value. Such a misfit comes from couplings of more than two spins, from orbitals that are filled differently in different orders, or from longer couplings than could be fitted.", "They are fitted to E = −Σ J e·e over pairs of unit vectors, so a positive J favours parallel spins. There are 3 couplings, out to 7.2 Å, which take in those of longer bonds. The fit misses the energies by 1.8 meV per spin, where those energies span 24 meV per spin. The spins are Fe 5.0 μB, by the orders' net moments.", "The chief couplings in meV, each with the first atom's number of such neighbours and how their spins lie: Fe–Fe −3.24 (3 at 6.59 Å, 67% opposed), −2.51 (3 at 6.66 Å, 67% opposed), −3.17 (6 at 7.24 Å, 67% opposed).", "All of one atom's couplings add up to: Fe +12.1 meV. In such a sum each counts as positive where it favours this order. In the model, parallel spins lie 24 meV per spin above this order, with the structure held.", "Cooled in UppASD, the model ends in a spiral or canted state, 0.01 meV per spin below this order. That gain is only 0.2% of the cooled state's energy. In that state the Fe–Fe pairs at 7.24 Å that are parallel in this order have a mean cosine of +0.81, and the Fe–Fe pairs at 7.24 Å that are opposed in this order have a mean cosine of −0.95. That is so near to this order that it counts as the same.", "In a classical Monte Carlo (UppASD) it orders at 15 K, against 47 K in mean field. In one direction its order has next to no stiffness, since its layers or chains are hardly coupled or since couplings cancel, and a lone layer or chain of such spins never quite orders. So the Monte Carlo's figure is only an estimate: the temperature at which the order spreads across the finite sample that was simulated, or across one of its layers. Whether and where the real crystal orders would depend on its anisotropy and on quantum fluctuations, which are left out. Couplings that oppose this order cancel 50% of those that favour it. The Monte Carlo's figure is sensitive to errors in that share. The Curie–Weiss temperature is −140 K for these classical spins.", "Magnons, by UppASD's linear spin-wave theory without anisotropy: their band is 8.2 meV wide, and long waves travel at 3.6 km/s in the fastest direction. The long waves' speed in the slowest direction couldn't be settled.", "The remaining notes are on the crystal's structure and ground state.", "In its magnetic order, a distortion shifts atoms by up to 0.01 Å, which is averaged out in the structure that is given.", "The ground state's band edges weren't searched for again with spin–orbit coupling, so its gap with that may be too wide."]}, "run_times": {"this_property": ["r²SCAN+U+rVV10 single point, 8 runs (24 atoms, 12 k-points, spin-polarised): 19 to 46 s each on 16 vCPUs (Intel Xeon), summing to 3.9 min.", "r²SCAN+U+rVV10 single point, 2 runs (12 atoms, 24 k-points, spin-polarised): 34 to 43 s each on 4 vCPUs (Intel Xeon).", "UppASD, classical Heisenberg Monte Carlo temperature scan with the model's ground state and spin waves (4 spins and 24 couplings per cell, supercells of some thousands of spins): 48 s on 16 vCPUs (AMD EPYC).", "Together these used 80 vCPU-minutes."]}}